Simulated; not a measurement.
{"formula": "SrCaGe2", "space_group": "Pmc2_1", "property": "relaxed structure and formation energy", "method": {"name": "r²SCAN", "program": "dft", "known_error": "On alloys and other crystals with few anions or none in our tests, it missed measured formation enthalpies by 0.05 eV per atom and volumes by 1.5% on average. Its competing phases and elements may have used any of our builds. Put on one zero, their energies agreed within 0.13 meV per atom in nine of ten, but about one magnetic run in fifty ended in another state."}, "notes": ["A learned potential took the relaxation's first steps, and DFT finished it. No distortion of lower symmetry was looked for, except any that an order of spins or orbitals brings, so the crystal may be unstable against one.", "The hull is built from a list of measured and predicted phases of these elements, in the same method. Most of those were relaxed by a learned potential and then loosely by DFT, which in a few left the potential's cell as it was.", "The states at the Fermi level are averaged over about 0.1 eV.", "A label such as Ge1 counts that element's sites, in the structure's order.", "The formation energy is relative to fcc Sr (ferromagnetic in r²SCAN, unlike the real metal; the moments lower that metal by about 8 meV per Sr atom), fcc Ca and diamond Ge.", "Our list of phases has no other structure of this formula, so none was compared."], "values": {"formation_energy_eV_per_atom": -0.71, "energy_above_hull_meV_per_atom": 29, "cohesive_energy_eV_per_atom": 3.62, "band_gap_eV": 0.0, "states_at_fermi_level_per_eV_per_atom": 0.32, "unenhanced_sommerfeld_coefficient_mJ_per_K2_per_mol_of_atoms": 0.74, "density_g_per_cm3": 4.24, "volume_Å3_per_atom": 26.7, "magnetic_order": "none", "dimensions_of_bonding": 3, "is_polar": true, "nearest_neighbours_Å": {"Ge–Ge": 2.59, "Ca–Ge": 3.17, "Sr–Ge": 3.18}, "neighbours": {"Sr": "7 Ge at 3.18 to 3.46 Å and 6 Ca (4 at 3.83 and 2 at 4.01 Å)", "Ca": "7 Ge at 3.17 to 3.38 Å and 6 Sr (4 at 3.83 and 2 at 4.01 Å)", "Ge1": "2 Ge at 2.59 Å (104° apart), 4 Ca (2 at 3.17 and 2 at 3.20 Å) and 3 Sr (1 at 3.18, 1 at 3.32 and 1 at 3.46 Å)", "Ge2": "2 Ge at 2.59 Å (104° apart), 4 Sr (2 at 3.19 and 2 at 3.24 Å) and 3 Ca (1 at 3.22, 1 at 3.30 and 1 at 3.38 Å)"}, "lowest_mixture_of_other_formulas": [{"formula": "CaGe", "space_group": "Cmcm", "share_of_atoms": 0.5, "formation_energy_eV_per_atom": -0.757, "structure_is_from": "the Materials Project"}, {"formula": "SrGe", "space_group": "Cmcm", "share_of_atoms": 0.5, "formation_energy_eV_per_atom": -0.721, "structure_is_from": "the Materials Project"}], "energy_above_that_mixture_meV_per_atom": 29}, "structure": {"cell": {"a": 4.082, "b": 6.016, "c": 8.697}, "sites": [["Sr", "2a", 0, 0.133, 0], ["Ca", "2b", 0.5, 0.367, 0.3626], ["Ge", "2a", 0, 0.3797, 0.6406], ["Ge", "2b", 0.5, 0.1405, 0.7182]], "relaxed_in": "r²SCAN", "before_relaxation": {"source": "a calculated one from the Alexandria database", "space_group": "Pmc2_1", "cell": {"a": 4.114, "b": 6.049, "c": 8.729}, "sites": [["Sr", "2a", 0, 0.1334, 0], ["Ca", "2b", 0.5, 0.3663, 0.3617], ["Ge", "2a", 0, 0.3797, 0.639], ["Ge", "2b", 0.5, 0.1392, 0.7187]]}}, "notes_on_the_results": {"notes": ["The relaxed crystal is itself among the listed phases, one from Alexandria.", "No moments survive from a start with parallel spins."]}, "run_times": {"relaxation_and_ground_state": ["The learned potential PET-MAD, first guess at the structure, which DFT may not use (8 atoms): 10 s on 4 vCPUs (AMD EPYC).", "r²SCAN single point, 4 runs (8 atoms): from 11 s (144 k-points, light settings) to 29 s (420 k-points) on 4 vCPUs (AMD EPYC), summing to 79 s.", "r²SCAN relaxation (8 atoms, 200 k-points, 7 steps): 17 s on 16 vCPUs (AMD EPYC).", "r²SCAN single point with band energies (8 atoms, 210 k-points, bands at 197 k-points): 13 s on 16 vCPUs (AMD EPYC).", "Together these used 14 vCPU-minutes."]}}